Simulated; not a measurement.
{"formula": "MgSe", "space_group": "P6_3mc", "property": "point defect", "of": {"defect": "interstitial Mg"}, "method": {"name": "r²SCAN+rVV10 supercell at one k-point, searched from several starting structures in PBEsol, corrected for its size, and set against HSE06's band edges", "program": "VASP 6.6.1, with our DFT code for the band edges and the permittivity, and pydefect 0.10.1 for the correction", "known_error": "This sort of defect wasn't checked systematically, but donors' levels deeper than 0.1 eV were 0.4 eV from measured ones on average, and anion vacancies' 0.6 eV; formation energies were 0.5 eV off for Schottky and Frenkel pairs, nearly all in halides, and a like calculation of neutral oxygen vacancies was 0.8 eV off."}, "notes": ["Charges from +2 to 0 were calculated, in a supercell of 48 atoms whose images lie 10.8 Å apart. There, at one mean-value k-point, away from Γ, VASP relaxed eight defect structures with PBEsol, and then, with r²SCAN+rVV10, the best at each charge that the defect held. A relaxation stops, often at its first step in the second functional, once it is predicted to gain under 4 meV more in the first or 8 meV in the second, and that gain is counted. One that runs out of steps may have up to 50 meV left. The size correction (after Kumagai and Oba) uses a static permittivity of 6.5 to 7.0 by axis.", "The remaining notes are on the crystal's structure and ground state.", "A real form can lie above another if it is made at high pressure or temperature. DFT can also misrank two forms, as r²SCAN puts rutile above anatase, and hcp Co above bcc.", "The gap in r²SCAN+rVV10 is typically 20 to 30% too narrow, by our tests."], "caution": "Some of these results are doubtful; see the notes after them.", "structure": {"cell": {"a": 4.208, "c": 6.791}, "sites": [["Mg", "2b", "1/3", "2/3", 0], ["Se", "2b", "1/3", "2/3", 0.3787]], "relaxed_in": "r²SCAN+rVV10", "starting_structure": "a calculated one from the Materials Project"}, "values": {"host_band_gap_eV": 3.69, "stable_charges": [2, 1], "further_charges_may_be_stable": true, "transition_levels": [{"charges": "+2/+1", "above_valence_band_eV": null, "below_conduction_band_eV": null}], "formation_energy_with_fermi_level_at_valence_band_top_eV": {"+2": -3.48, "+1": null}, "formation_energy_with_fermi_level_in_mid_gap_eV": 0.21, "growth_for_these_energies": {"favours_the_defect": "most", "chemical_potentials_from_elements_at_0_K_eV": {"Mg": 0.0}, "in_equilibrium_with": ["elemental Mg"]}, "opposite_growth": {"chemical_potentials_from_elements_at_0_K_eV": {"Mg": -2.81}, "in_equilibrium_with": ["solid MgSe₂ from the Materials Project"], "adds_to_formation_energy_eV": 2.81}, "unpaired_electrons": {"+2": 0, "+1": 1}}, "ground_state": {"method": "r²SCAN+rVV10", "program": "our DFT code", "energy_above_hull_meV_per_atom": 19, "magnetic_order": "none"}, "notes_on_the_results": {"notes": ["Aligned by the mean electrostatic potential, HSE06's valence-band top lies 0.33 eV below r²SCAN+rVV10's, and its conduction-band bottom 0.03 eV above r²SCAN+rVV10's, whose gap is 3.32 eV with the supercell's settings. Unless it is said below, a deep level stays put while those edges move, so its depth changes by that edge's shift.", "It isn't known whether the defect can turn negative.", "At a charge of +2, it has 6 Se at 2.71 to 2.89 Å and 3 Mg at 3.01 Å. At a charge of +1 the defect has the localised electron. 31% of its orbital is on one Mg, with 48% in all on six Se nearby. The Mg's 6 bonds to Se, of 2.71 to 2.89 Å, change by between −0.05 and +0.44 Å. The Mg moves 0.36 Å relative to those neighbours.", "At a charge of 0 it or the atoms near it can rearrange, but the best such structure that was found misses being stable by 0.09 eV where it comes nearest: it has 3 Se at 2.61 Å and 6 Mg at 2.84 to 3.14 Å.", "The following capture's numbers are only for information, and aren't settled, since the energy of one of its two charges isn't. At a charge of +1 the defect can capture a hole from the valence-band top, which frees 2.73 eV. The atoms then move, by 6.2 amu^½ Å in mass-weighted distance, and give 0.76 eV to phonons, so the emission peaks at 1.97 eV. Of that relaxation, 0.16 eV is the correction for the cell's size, mostly for the ions' polarisation beyond it. The motion and its forces are only those within the cell. By the forces that set off that motion, the phonons' mean energy is 24 meV, and so the Huang–Rhys factor is 31. That makes the band 0.32 eV wide at half its height in the cold, and 0.48 eV at 300 K. The two states' parabolas cross 1.3 eV up, which is the classical barrier to capture without light. Any error in HSE06's gap passes into these energies.", "These further numbers aren't settled. By r²SCAN+rVV10's own states, at +2, +1 and 0, without the trapped one, (+1/0) lies 0.29 eV below the conduction-band bottom.", "At a charge of +1 the electron is loosely trapped. In our tests such ones came out up to 1.1 eV deeper than in HSE06, so that charge's energy and levels aren't settled. Whether a charge more negative than +1 is stable isn't known, since that turns on an energy that this method can't give.", "These numbers aren't settled, and are only for information. With the Fermi level at the valence-band top, the formation energy came out at −0.74 eV at a charge of +1 and 2.88 eV or less at 0. A bound isn't a run's energy, but that of the next charge with a weakly bound carrier added. A localised carrier's energy is from an orbital of the distorted cell without it, and moves with its band edge from r²SCAN to HSE06. Counted from the valence-band top, the runs put the level (+2/+1) at 2.73 eV.", "With the Fermi level less than 1.74 eV above the valence-band top its energy is below zero, so it would form until it had pushed the Fermi level back.", "Only the nearest neighbours are listed, so longer bonds may be left out. HSE06 often makes so wide a gap too narrow, by a few tenths of an eV or, in the widest, by over 2 eV, so levels may lie further from one edge or both than is given, and one just inside the true gap may be missed. The edges' error also passes into the formation energies of charged states, and of those with a shallow or localised carrier.", "The remaining notes are on the crystal's structure and ground state.", "The crystal lies 19 meV per atom above another structure of this formula, a measured one (COD 9008673) in space group Fm-3m."]}, "run_times": {"this_property": ["Our DFT code, r²SCAN single point, 2 runs (4 atoms): 3 s (144 k-points) and 4 s (486 k-points) on 4 vCPUs (AMD EPYC).", "Our DFT code, r²SCAN single point with band energies, 3 runs (4 atoms): from 2 s (144 k-points, bands at 3 k-points) to 5 s (144 k-points, bands at 64 k-points) on 4 vCPUs (AMD EPYC), summing to 10 s.", "Our DFT code, HSE06 single point with band energies (4 atoms, 75 k-points, bands at 1 k-point): 11 s on 16 vCPUs (Intel Xeon).", "Our DFT code, r²SCAN DFPT Γ-point phonons, permittivity and Born charges with their ground state (4 atoms, 144 k-points, 144-point k-mesh for the field's response in a reduced basis): 48 s on 4 vCPUs (AMD EPYC).", "pydefect, finite-size charge corrections, 12 runs: 2 to 3 s each on 4 vCPUs (Intel Xeon), summing to 27 s.", "Its runs, timed or not, include those on the perfect crystal, and any on an element, but not those behind its hull of competing phases."]}}